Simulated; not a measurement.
{"formula": "Tl2SrI8", "space_group": "C2/m", "property": "orbital make-up of the electronic states", "method": {"name": "r²SCAN+rVV10, with Löwdin's projections of the states", "program": "our DFT code", "known_error": "In our tests on 61 crystals, our DFT code and VASP agreed within 0.05 eV on a centre and 1 point on a share nine times in ten, but another choice of orbitals often changes a share by 10 to 60% of itself, and typically moves a centre by 0.1 eV, or by 0.3 for an early metal's d and 0.7 for a metal's p."}, "notes": ["Our DFT code projects the states on free atoms' orbitals, made orthogonal by Löwdin's method, and our own script averages over energy, so counts and shares are approximate.", "A shell's centre is the mean energy of the middle 80% of its filled states, over all its element's atoms, and its marks are the means around their 10% and 90% points. Its count includes its share of the bonds, so a formally empty shell has one too.", "Energies are from the valence-band top, and states are counted down to −17 eV. A shell may have gaps between its marks, so its centre is a mean and needn't be a level. Weight in a distant band can pull a mark far out, and the centre too.", "The shares of the highest filled and the lowest empty state are means over any states that are degenerate with them. Those within 0.3 eV can differ, since a flatter band nearby can outweigh that state.", "The rest of the states lies in shells that aren't named, such as most elements' outer s, or in no orbital, as between the atoms. Most metals' empty p shells aren't projected on, so their neighbours' counts and shares take in part of that weight.", "The empty d shell of Sr is projected on for the shares, and not for the counts.", "The d shell of Sr is wide enough to take in part of the neighbours' states, so its weight in the filled states can be too high.", "These states are calculated without spin–orbit coupling, which would split I 5p and Tl 6p.", "The remaining notes are on the crystal's structure and ground state.", "The gap of a halide in r²SCAN+rVV10 is typically 25 to 35% too narrow, by our tests.", "With spin–orbit coupling a gap in r²SCAN+rVV10 is usually too narrow, so it needn't be nearer the real one than the gap without."], "caution": "The crystal's structure or ground state is in some doubt; see the notes after the results.", "values": {"filled_shells": {"Tl 6s": {"electrons_per_atom": 1.3, "centre_eV": -6.21, "lower_mark_eV": -11.4, "upper_mark_eV": -5.5}, "Tl 6p": {"electrons_per_atom": 1.6, "centre_eV": null, "lower_mark_eV": null, "upper_mark_eV": -1.5}, "I 5p": {"electrons_per_atom": 5.3, "centre_eV": -1.38, "lower_mark_eV": -2.9, "upper_mark_eV": -0.4}}, "shares_within_0.3_eV_of_the_valence_band_top_percent": {"I 5p": 97, "Tl 6p": 1, "the rest": 1}, "shares_within_0.3_eV_of_the_conduction_band_bottom_percent": {"I 5p": 57, "Tl 6s": 35, "Sr 4d": 3, "Tl 6p": 1, "the rest": 4}, "shares_of_the_highest_filled_state_percent": {"I 5p": 98, "Tl 6p": 1, "the rest": 1}, "shares_of_the_lowest_empty_state_percent": {"I 5p": 53, "Tl 6s": 38, "Sr 4d": 5, "the rest": 4}}, "structure": {"cell": {"a": 12.731, "b": 11.414, "c": 7.191, "beta": 91.46}, "sites": [["Tl", "4i", 0.228, 0, 0.6096], ["Sr", "2a", 0, 0, 0], ["I", "4i", 0.2302, 0, 0.2176], ["I", "4i", 0.4271, 0, 0.7671], ["I", "8j", 0.1071, 0.1947, 0.7282]], "relaxed_in": "r²SCAN+rVV10", "starting_structure": "a calculated one from the Alexandria database"}, "ground_state": {"method": "r²SCAN+rVV10", "program": "our DFT code", "energy_above_hull_meV_per_atom": 93, "magnetic_order": "none"}, "notes_on_the_results": {"notes": ["Part of Tl 6p lies far down, among the s bands, which pull its lower mark down to −12.2 eV, and can pull its centre too, which comes out at −4.55 eV, so neither is given as a value.", "The remaining notes are on the crystal's structure and ground state.", "The crystal's relaxation moved far from the starting structure."]}, "run_times": {"this_property": ["Our DFT code, r²SCAN+rVV10 single point with density of states, 2 runs (11 atoms, 36 k-points, 392-point k-mesh for the density of states): 44 to 58 s each on 16 vCPUs (Intel Xeon).", "Of these, the runs added for the analysis of the shells (methods run: r²SCAN+rVV10) used 12 vCPU-minutes.", "Of these, the runs added for the analysis of the band edges (methods run: r²SCAN+rVV10) used 15 vCPU-minutes.", "A calculation may also rest on runs that weren't added for it."]}}